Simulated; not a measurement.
{"formula": "HfZr2Pt", "space_group": "Imm2", "property": "orbital make-up of the electronic states", "method": {"name": "r²SCAN, with Löwdin's projections of the states", "program": "our DFT code", "known_error": "In our tests on 61 crystals, our DFT code and VASP agreed within 0.05 eV on a centre and 1 point on a share nine times in ten, but another choice of orbitals often changes a share by 10 to 60% of itself, and typically moves a centre by 0.1 eV, or by 0.3 for an early metal's d and 0.7 for a metal's p."}, "notes": ["Our DFT code projects the states on free atoms' orbitals, made orthogonal by Löwdin's method, and our own script averages over energy, so counts and shares are approximate.", "A shell's centre is the mean energy of the middle 80% of its filled states, over all its element's atoms, and its marks are the means around their 10% and 90% points. Its count includes its share of the bonds, so a formally empty shell has one too.", "Energies are from the Fermi level, and states are counted down to −12 eV, or −17 for Hf 5d and Zr 4d. A shell may have gaps between its marks, so its centre is a mean and needn't be a level. Weight in a distant band can pull a mark far out, and the centre too.", "Densities of states are of both spins, and are converged to about 5%, except beside narrow peaks and in dips. Those at the Fermi level are averaged over about 0.1 eV, so beside a steep edge they take in its tail.", "The rest of the states lies in shells that aren't named, such as most elements' outer s, or in no orbital, as between the atoms. Most metals' empty p shells aren't projected on, so their neighbours' counts and shares take in part of that weight.", "These states are calculated without spin–orbit coupling, which would split Hf 5d and Pt 5d."], "structure": {"cell": {"a": 3.516, "b": 4.687, "c": 9.778}, "sites": [["Hf", "2a", 0, 0, 0], ["Zr", "2a", 0, 0, 0.4708], ["Zr", "2b", 0, 0.5, 0.2331], ["Pt", "2b", 0, 0.5, 0.7322]], "relaxed_in": "r²SCAN", "starting_structure": "a calculated one from the Alexandria database"}, "values": {"filled_shells": {"Hf 5d": {"electrons_per_atom": 3.1, "centre_eV": -1.83, "lower_mark_eV": -4.5, "upper_mark_eV": -0.3}, "Zr 4d": {"electrons_per_atom": 3.1, "centre_eV": -1.93, "lower_mark_eV": -4.6, "upper_mark_eV": -0.3}, "Pt 5d": {"electrons_per_atom": 8.8, "centre_eV": -4.13, "lower_mark_eV": -4.8, "upper_mark_eV": -2.6}}, "states_at_the_fermi_level_per_eV_per_atom": 1.01, "mean_states_per_eV_per_atom_in_ranges_from_the_fermi_level": {"−1.5 to 0 eV": 0.93, "−0.3 to 0 eV": 0.9, "0 to 0.3 eV": 0.92, "0 to 1.5 eV": 1.06}, "shares_at_the_fermi_level_percent": {"Zr 4d": 52, "Hf 5d": 27, "Pt 5d": 6, "the rest": 16}, "states_at_the_fermi_level_per_eV_per_atom_of_its_element": {"Hf 5d": 1.08, "Zr 4d": 1.04, "Pt 5d": 0.23}}, "ground_state": {"method": "r²SCAN", "program": "our DFT code", "energy_above_hull_meV_per_atom": 125, "magnetic_order": "none"}, "notes_on_the_results": {"notes": ["Within 1.5 eV of the Fermi level the density of states, per eV and atom and averaged over about 0.1 eV, is highest (1.48) at +0.85 eV. It stays above half of that from −1.08 to +1.18 eV. Within 1.5 eV of the Fermi level it is lowest (0.69) at −1.15 eV."]}, "run_times": {"this_property": ["Our DFT code, r²SCAN single point with density of states (4 atoms, 11×11×11 k-mesh, 20×20×20 k-mesh for the density of states): 49 s on 16 vCPUs (Intel Xeon)."]}}